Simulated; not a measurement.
{"material": "amorphous Ta₀.₉La₀.₁O₂.₄ on GaN", "family": "amorphous insulators on GaN and silicon carbide", "design": {"channel": "GaN", "host": "Ta", "guest": "La", "share": 0.1, "nitrogen": 0}, "what": "one cell of amorphous Ta₀.₉La₀.₁O₂.₄", "formula": "La3Ta27O72", "method": "Quenched from the melt with the learned potential PET-MAD, which also gave the vibrations, and relaxed with its cell in r²SCAN (our DFT code). The gap with vibrations is from one snapshot, so its difference from the gap at rest is noisy. A gap is at Γ. It passes over one filled level for every 20 anions, and up to as many empty ones that are spread over fewer than ten atoms. The optical permittivity is from r²SCAN in VASP.", "check_against_measurements": {"summary": "Barriers for holes were compared with 18 photoemission values from three groups, mostly of simple oxides on GaN. A change of insulator within one group's values was 0.63 eV off, against 1.03 eV for predicting no change, but among the metal oxides alone it was hardly better than predicting no change. Barriers for electrons failed the same check (1.6 eV off, no better than no change), and oxynitrides, the interface's own dipole and the other properties are unchecked.", "properties": {"barrier for holes": {"bar": "missed, with an error in a change of 0.63 eV, where 0.5 was allowed and predicting no change gives 1.03", "least_change_taken_as_resolved": "0.65 eV"}}, "failed": {"barrier for electrons": "an error in a change of 1.63 eV, against a bar of 0.50 and 1.60 for predicting no change"}}, "known_limit": "Against 12 measured cases on GaN and SiC, ten of this method's conduction edges were within about 0.8 eV, as often high as low. MgO's was about 3 eV too low, and that of an oxide of Al and Ti 1.5 eV too high. So a change in the barrier for electrons between insulators was no better than predicting none.", "caveats": ["By our own rule, a cell is partly crystallised if its cations' strongest Bragg peak is over half a perfect crystal's. Glassy ones have 0.15 to 0.4 of it, and some lie between.", "The hybrid's gaps of these glasses can miss those of real films by about 2 eV either way. Silica's is 9.9 eV against a measured 8.9 (Afanas'ev and Stesmans, 2000), and MgO's barriers on GaN are 2.3 eV for holes and 0.1 for electrons, against a measured 1.2 and 2.8 (Supardan and colleagues, 2019)."], "quench_ps": 14.1, "partly_crystallised": false, "density_g_cm3": 6.893, "optical_permittivity_zz": 3.906, "gap_ev": {"r2scan": 4.113, "hse06": 5.177, "dielectric_dependent_pbe0": 6.0, "dielectric_dependent_pbe0_with_vibrations": 5.759}, "cations": {"La": {"anions_around": 6.667, "median_bond_angstrom": 2.495}, "Ta": {"anions_around": 5.519, "median_bond_angstrom": 1.952}}, "largest_force_left_ev_angstrom": 0.053, "structure_from_learned_potential": {"lattice_angstrom": [[11.57, 0.0, 0.0], [0.0, 11.57, 0.0], [0.0, 0.0, 11.57]], "sites_fractional": [["O", 0.1053, 0.2882, 0.8158], ["Ta", 0.492, 0.5413, 0.0345], ["Ta", 0.4125, 0.533, 0.5038], ["Ta", 0.8026, 0.6299, 0.0775], ["O", 0.0856, 0.9173, 0.2608], ["O", 0.8523, 0.615, 0.9106], ["O", 0.2417, 0.9609, 0.9858], ["Ta", 0.1667, 0.2556, 0.4696], ["Ta", 0.3069, 0.0968, 0.7099], ["O", 0.6026, 0.6679, 0.7928], ["O", 0.7514, 0.2283, 0.0592], ["O", 0.6651, 0.9119, 0.8159], ["Ta", 0.7051, 0.3434, 0.4611], ["Ta", 0.2563, 0.7904, 0.6183], ["O", 0.3649, 0.4881, 0.1228], ["O", 0.5268, 0.1545, 0.9907], ["O", 0.8132, 0.6477, 0.2431], ["O", 0.8626, 0.4814, 0.0936], ["Ta", 0.3293, 0.8141, 0.9863], ["O", 0.1913, 0.3915, 0.3885], ["Ta", 0.176, 0.9855, 0.1319], ["La", 0.8801, 0.8647, 0.2681], ["O", 0.526, 0.5051, 0.6252], ["O", 0.1034, 0.165, 0.3498], ["O", 0.4113, 0.7583, 0.6501], ["O", 0.3919, 0.5386, 0.3462], ["O", 0.4678, 0.1111, 0.6836], ["O", 0.4762, 0.52, 0.8759], ["O", 0.7227, 0.0651, 0.6501], ["Ta", 0.6196, 0.1857, 0.6759], ["O", 0.944, 0.2641, 0.2154], ["O", 0.6398, 0.6116, 0.0678], ["Ta", 0.4458, 0.9545, 0.2568], ["O", 0.4195, 0.6879, 0.0436], ["O", 0.9005, 0.8802, 0.7851], ["O", 0.7193, 0.4219, 0.8817], ["O", 0.3927, 0.3751, 0.5071], ["Ta", 0.0012, 0.3943, 0.128], ["O", 0.2684, 0.5969, 0.5567], ["O", 0.2018, 0.6187, 0.2651], ["O", 0.582, 0.878, 0.3335], ["O", 0.1629, 0.3753, 0.1612], ["Ta", 0.5931, 0.4813, 0.7653], ["O", 0.3724, 0.3171, 0.2685], ["O", 0.1799, 0.1758, 0.6349], ["O", 0.0063, 0.5841, 0.5128], ["Ta", 0.1752, 0.7761, 0.3028], ["O", 0.9133, 0.0034, 0.4183], ["O", 0.1983, 0.8017, 0.4691], ["La", 0.0138, 0.741, 0.874], ["O", 0.7936, 0.4787, 0.4366], ["O", 0.3138, 0.1767, 0.4588], ["Ta", 0.8495, 0.4889, 0.7986], ["O", 0.6129, 0.8446, 0.5978], ["O", 0.2992, 0.0635, 0.198], ["O", 0.7051, 0.1693, 0.8284], ["O", 0.059, 0.0825, 0.0818], ["O", 0.115, 0.384, 0.5969], ["O", 0.2135, 0.7368, 0.9136], ["Ta", 0.8044, 0.0059, 0.7978], ["O", 0.9838, 0.4869, 0.2809], ["O", 0.1328, 0.7191, 0.6899], ["O", 0.9944, 0.2231, 0.5187], ["O", 0.2192, 0.8124, 0.1386], ["O", 0.2564, 0.9412, 0.6825], ["Ta", 0.8996, 0.1506, 0.0709], ["Ta", 0.9089, 0.5886, 0.3748], ["Ta", 0.5511, 0.8089, 0.7547], ["O", 0.0139, 0.7243, 0.3326], ["O", 0.7863, 0.7414, 0.4346], ["O", 0.5506, 0.3171, 0.7891], ["Ta", 0.4531, 0.2449, 0.3935], ["O", 0.9996, 0.5548, 0.7517], ["O", 0.7004, 0.3288, 0.6254], ["Ta", 0.1157, 0.5432, 0.6287], ["O", 0.5767, 0.2045, 0.5077], ["Ta", 0.6336, 0.2628, 0.9537], ["O", 0.869, 0.0659, 0.2144], ["O", 0.2211, 0.5112, 0.7646], ["Ta", 0.6318, 0.7774, 0.4547], ["O", 0.9714, 0.285, 0.0046], ["O", 0.5779, 0.3691, 0.3671], ["Ta", 0.0121, 0.2359, 0.689], ["O", 0.8902, 0.7686, 0.0683], ["O", 0.9021, 0.3462, 0.7318], ["O", 0.5408, 0.6494, 0.4595], ["O", 0.9382, 0.1065, 0.7371], ["O", 0.4323, 0.8512, 0.8608], ["O", 0.2988, 0.3606, 0.9481], ["Ta", 0.1707, 0.4186, 0.8839], ["O", 0.8529, 0.0434, 0.9552], ["O", 0.7473, 0.5414, 0.6942], ["O", 0.334, 0.862, 0.3216], ["Ta", 0.9345, 0.1453, 0.3589], ["Ta", 0.2698, 0.4664, 0.2549], ["La", 0.3695, 0.2321, 0.0747], ["O", 0.2963, 0.1346, 0.8545], ["O", 0.5456, 0.3767, 0.0437], ["O", 0.4509, 0.9098, 0.1086], ["O", 0.4919, 0.1132, 0.2994], ["O", 0.7947, 0.2279, 0.3986], ["O", 0.0704, 0.492, 0.9903]]}, "structure_after_r2scan": {"lattice_angstrom": [[11.543, -0.007, -0.095], [-0.007, 11.412, -0.252], [-0.095, -0.252, 11.81]], "sites_fractional": [["O", 0.1109, 0.2791, 0.8136], ["Ta", 0.4914, 0.5437, 0.0337], ["Ta", 0.4116, 0.5387, 0.5124], ["Ta", 0.8006, 0.6329, 0.082], ["O", 0.0884, 0.9116, 0.2713], ["O", 0.8527, 0.6187, 0.9188], ["O", 0.2693, 0.9893, 0.0151], ["Ta", 0.1666, 0.2591, 0.4656], ["Ta", 0.3092, 0.0982, 0.6977], ["O", 0.5995, 0.6731, 0.8033], ["O", 0.7513, 0.2209, 0.0553], ["O", 0.6625, 0.9211, 0.8128], ["Ta", 0.7021, 0.3493, 0.4634], ["Ta", 0.257, 0.7817, 0.6136], ["O", 0.3839, 0.4992, 0.1407], ["O", 0.5298, 0.1504, 0.9729], ["O", 0.8132, 0.6459, 0.2445], ["O", 0.8618, 0.4813, 0.0903], ["Ta", 0.3309, 0.8284, 0.9849], ["O", 0.1914, 0.39, 0.3839], ["Ta", 0.1783, 0.9845, 0.1533], ["La", 0.8797, 0.8609, 0.2759], ["O", 0.5228, 0.5059, 0.6338], ["O", 0.0991, 0.1625, 0.3462], ["O", 0.4141, 0.7511, 0.6492], ["O", 0.368, 0.5553, 0.3626], ["O", 0.4689, 0.1114, 0.672], ["O", 0.4741, 0.5165, 0.8757], ["O", 0.7204, 0.0637, 0.6428], ["Ta", 0.6206, 0.1905, 0.6692], ["O", 0.9401, 0.2617, 0.2112], ["O", 0.6355, 0.6216, 0.0691], ["Ta", 0.4484, 0.9484, 0.2671], ["O", 0.4054, 0.6876, 0.0252], ["O", 0.8936, 0.8783, 0.767], ["O", 0.7218, 0.4196, 0.8789], ["O", 0.3931, 0.3801, 0.5028], ["Ta", 0.9977, 0.3927, 0.1289], ["O", 0.266, 0.5919, 0.5752], ["O", 0.1939, 0.6117, 0.2429], ["O", 0.5802, 0.8683, 0.3469], ["O", 0.1607, 0.3783, 0.1596], ["Ta", 0.5921, 0.4821, 0.7699], ["O", 0.3735, 0.3111, 0.2602], ["O", 0.1804, 0.1743, 0.6256], ["O", 0.0085, 0.5783, 0.5149], ["Ta", 0.1776, 0.766, 0.2996], ["O", 0.9076, 0.0102, 0.4165], ["O", 0.2066, 0.7817, 0.4643], ["La", 0.0034, 0.7572, 0.8719], ["O", 0.7914, 0.4843, 0.4411], ["O", 0.3147, 0.1803, 0.4539], ["Ta", 0.85, 0.4927, 0.8029], ["O", 0.6162, 0.8353, 0.6038], ["O", 0.3029, 0.0613, 0.2247], ["O", 0.7108, 0.1752, 0.8199], ["O", 0.0577, 0.0665, 0.0867], ["O", 0.1217, 0.385, 0.5979], ["O", 0.2034, 0.7764, 0.9061], ["Ta", 0.803, 0.0102, 0.7854], ["O", 0.9766, 0.4822, 0.2824], ["O", 0.1303, 0.7262, 0.689], ["O", 0.9936, 0.229, 0.5138], ["O", 0.2153, 0.8158, 0.1331], ["O", 0.2634, 0.9411, 0.6669], ["Ta", 0.9005, 0.141, 0.0698], ["Ta", 0.9091, 0.5895, 0.3798], ["Ta", 0.5488, 0.8111, 0.7568], ["O", 0.0163, 0.7193, 0.339], ["O", 0.7926, 0.7372, 0.4393], ["O", 0.5504, 0.3154, 0.783], ["Ta", 0.4533, 0.2469, 0.3882], ["O", 0.9896, 0.5716, 0.7502], ["O", 0.7061, 0.3316, 0.6245], ["Ta", 0.1104, 0.5467, 0.6382], ["O", 0.574, 0.2128, 0.5067], ["Ta", 0.6387, 0.263, 0.95], ["O", 0.8671, 0.0606, 0.2112], ["O", 0.2073, 0.5125, 0.7803], ["Ta", 0.6362, 0.7686, 0.4614], ["O", 0.9761, 0.2717, 0.0081], ["O", 0.5743, 0.3727, 0.368], ["Ta", 0.0157, 0.2358, 0.6815], ["O", 0.883, 0.7758, 0.0793], ["O", 0.912, 0.3522, 0.7312], ["O", 0.5501, 0.6349, 0.4622], ["O", 0.9383, 0.1075, 0.7248], ["O", 0.4304, 0.8609, 0.8611], ["O", 0.3012, 0.3593, 0.963], ["Ta", 0.1718, 0.4109, 0.8914], ["O", 0.858, 0.0415, 0.9417], ["O", 0.7445, 0.5463, 0.7044], ["O", 0.3339, 0.8502, 0.3187], ["Ta", 0.9299, 0.1491, 0.3535], ["Ta", 0.2767, 0.4596, 0.2531], ["La", 0.3606, 0.1919, 0.0482], ["O", 0.2991, 0.1306, 0.8433], ["O", 0.5549, 0.3825, 0.0348], ["O", 0.46, 0.9076, 0.1198], ["O", 0.5033, 0.1067, 0.3084], ["O", 0.7919, 0.2348, 0.3952], ["O", 0.0628, 0.4815, 0.9886]]}, "run_times": ["r²SCAN and HSE06 on the channel's crystal in our DFT code (4 atoms): 11 s on 16 vCPUs (Intel Xeon).", "melt, quench and vibrations of the glass with PET-MAD, 6 runs (102 atoms): 1,970 to 2,643 s each on 4 vCPUs (AMD EPYC).", "r²SCAN relaxation of the glass in our DFT code, 6 runs (102 atoms): 142 to 890 s each on 16 vCPUs (AMD EPYC, Intel Xeon).", "levels of the glass in our DFT code, once with HSE06 and twice with dielectric-dependent PBE0, 6 runs (102 atoms): 246 to 553 s each on 16 vCPUs (AMD EPYC).", "melt and quench of the insulator on the channel with PET-MAD, 10 runs (279 atoms): 1,236 to 3,667 s each on 16 vCPUs (AMD EPYC).", "r²SCAN relaxation of the stack in our DFT code, 10 runs (369 atoms): 382 to 1,884 s each on 16 vCPUs (AMD EPYC, Intel Xeon)."]}